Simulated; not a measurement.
{"formula": "C2H6N4O", "space_group": "P2_1/c", "property": "lattice thermal conductivity", "of": {"temperature_K": 600}, "method": {"name": "the phonons' Boltzmann equation with three-phonon, four-phonon and isotope scattering, and wave-like tunnelling between branches, on forces from r²SCAN+rVV10", "program": "The DFT code, phono3py 4.13 and FourPhonon 1.3, with our own scripts for the force constants", "known_error": "In our tests near 300 K, some in PBEsol, crystals that were too anharmonic for this method or had imaginary modes came out at 0.3 to 4 times the measured value."}, "notes": ["An element's sites are numbered in the order in which the structure lists them.", "Wavevectors q are in the reciprocal axes of the conventional cell.", "The remaining notes are on the crystal's structure and ground state.", "In a crystal of molecules, the gap in r²SCAN+rVV10 was typically 35 to 45% narrower than by G₀W₀ in our tests."], "caution": "Some of these results are doubtful; see the notes after them.", "structure": {"cell": {"a": 3.712, "b": 10.996, "c": 11.01, "beta": 91.75}, "sites": [["C", "4e", 0.0825, 0.1678, 0.2558], ["C", "4e", 0.1793, 0.7442, 0.9121], ["H", "4e", 0.1731, 0.1146, 0.8023], ["H", "4e", 0.2308, -0.0076, 0.897], ["H", "4e", 0.2721, 0.5613, 0.9118], ["H", "4e", 0.3958, 0.6372, 0.0462], ["H", "4e", 0.5133, 0.1128, 0.9102], ["H", "4e", 0.4819, 0.518, 0.7117], ["O", "4e", 0.1764, 0.6586, 0.4728], ["N", "4e", 0.0567, 0.7364, 0.7932], ["N", "4e", 0.2159, 0.0854, 0.3086], ["N", "4e", 0.3087, 0.6402, 0.9585], ["N", "4e", 0.3569, 0.0608, 0.8502]], "relaxed_in": "r²SCAN+rVV10", "starting_structure": "a measured one from the Crystallography Open Database"}, "values": {"conductivity_W_per_m_K": null}, "ground_state": {"method": "r²SCAN+rVV10", "program": "dft", "energy_above_hull_meV_per_atom": 65, "magnetic_order": "none"}, "notes_on_the_results": {"notes": ["The conductivity isn't settled, since the calculation gives its phonons a mean width of 55.8% of their frequencies, counting none as over 100%, which is too wide for the method, whose limit is 8%. That width may be the method's error, since the crystal has stiff bonds, with phonons up to 3604 cm⁻¹, and where such bonds swing, as in a molecular ion, this method can overstate four-phonon scattering. Without four-phonon scattering, whose calculated rates are unsure once they are so high, the mean width would be 6.1%. The fitted force constants give no imaginary phonon.", "Much of the heat would pass by tunnelling between modes, which this method overestimates in a crystal of weakly bound layers, chains or molecules. The solution itself came to 2.62 W/(m K), as a mean over directions. That and the figures below may be far off, and count as no values. In our tests, crystals that were too anharmonic mostly came out at 0.4 to 0.9 times their measured conductivities, but CuI at 4 times. The force constants were fitted to the forces in 70 randomly displaced supercells, with Born charges found by perturbation theory with r²SCAN.", "By direction, the solution came to 1.48 W/(m K) along a, 3.34 along b and 2.98 along c, and its principal values are 1.19, 3.32 and 3.34. The lowest lies 22° from a. The lowest isn't settled, since much of it is tunnelling between modes, which this method overestimates across weakly bound layers or chains. The middle principal value, 3.32, may be too high, since 96% of it is tunnelling between modes, which this method overestimates across weakly bound chains or molecules.", "The heat capacity is 2.96 MJ/(m³ K). In displacements as large as classical thermal motion's, the cubic forces are 22% of the harmonic ones. The strongest bonds set that figure, which says little of a loosely held atom. Over all the modes, most of which carry little heat, the phonons' widths are on average 55.8% of their frequencies, and would be 6.1% without four-phonon scattering. Four-phonon collisions make 64% of the scattering of those that carry the heat.", "Half of the heat is carried by phonons below 46 cm⁻¹, and nine tenths below 242, in a spectrum that reaches 3604 and whose widest gap runs from 2235 to 3100. Half is carried by free paths of over 0.83 nm, in modes that hold 0.79% of the heat capacity. Half is carried by phonons that are faster than 2.3 km/s, and half by those that live longer than 0.40 ps. These medians follow whichever modes still carry the heat, so more scattering can raise them.", "By frequency, in steps of 100 cm⁻¹ from zero, the shares of the heat are 82, 7, 6, 0, 0 and 1%, with 5% above 600. By branch, counted from the lowest at each wavevector, the first 6 carry 22, 22, 19, 8, 3 and 3%, and the other 150 together 24%.", "These are the 8 modes with the largest shares of the heat on this mesh of 81 wavevectors, each with its number of equivalent wavevectors, its frequency, speed and lifetime, and their joint share: branch 3 at q = (1/9, 0, 0), ×2, 36 cm⁻¹, 4.8 km/s, 1.4 ps, 13.4%; branch 2 at q = (1/9, 0, −1/3), ×2, 26 cm⁻¹, 3.6 km/s, 0.69 ps, 3.4%; branch 1 at q = (1/9, 1/3, 0), ×4, 28 cm⁻¹, 2.3 km/s, 0.87 ps, 3.2%; branch 1 at q = (0, 0, 1/3), ×2, 22 cm⁻¹, 2.5 km/s, 0.95 ps, 2.7%; branch 1 at q = (1/9, 0, 0), ×2, 20 cm⁻¹, 2.4 km/s, 1.0 ps, 2.3%; branch 2 at q = (1/9, 0, 0), ×2, 24 cm⁻¹, 2.5 km/s, 0.79 ps, 2.1%; branch 2 at q = (0, 1/3, 0), ×2, 34 cm⁻¹, 3.1 km/s, 0.47 ps, 2.0%; branch 2 at q = (1/9, 1/3, −1/3), ×4, 41 cm⁻¹, 2.4 km/s, 0.53 ps, 2.0%. The modes nearest Γ also stand for the longer waves that the mesh misses, so their shares, and those of the lowest frequencies, depend on the mesh. The four-phonon rates are sampled at random, so the lifetime and share of a mode that is scattered mostly that way can be far off.", "It would be 13% higher without four-phonon scattering, the same with one isotope of each element, and the same by relaxation times, which treat every collision as resisting the flow. Tunnelling between modes gives 96% of it, or 2.5 W/(m K), which is left out of the shares of the heat above. In grains of 100 nm, whose walls scatter every phonon, it is 2.61 W/(m K), or 100% as much. That includes 2.5 W/(m K) of tunnelling, which was calculated again with the walls' scattering added to the modes' widths. Of the heat in those grains, tunnelling aside, half is carried below 46 cm⁻¹ and nine tenths below 245, and the lowest three branches carry 62%. Tunnelling isn't calculated again for the mean values without four-phonon scattering and with one isotope of each element, but is held at 2.5 W/(m K).", "By the fitted force constants, the lowest optical mode at Γ is 46 cm⁻¹, moving the atoms mostly along a, with 54% of its kinetic energy on N (26% on N4 and 23% on N2) and 29% on O; and the lowest mode of the waves that double the cell, at q = (0, 1/2, 0), is 26 cm⁻¹, with 56% of its kinetic energy on N (16% on N2 and 16% on N4), 20% on C (10% on C1) and 17% on O. Under 40 cm⁻¹ the fit can be off by tens of cm⁻¹, and can hide a weak instability. A mode can be low because its atoms are heavy, so these shares needn't show which atom is held most loosely.", "At 600 K its phonons are strongly damped. Heat then also shifts their frequencies, which is left out, and can change the value by a third or more. The widths and the four-phonon share may be too high, and the conductivity too low, since the crystal has stiff bonds, with phonons up to 3604 cm⁻¹, and where such bonds swing, as in a molecular ion, this method can overstate four-phonon scattering. Hydrogen's zero-point motion is large, and its effect on the force constants is left out. In our test, r²SCAN gave LiH 1.5 times its measured conductivity, and NaH 3 times a pressed pellet's.", "In its harmonic spectrum, by frozen waves, a mode at Γ or on the zone's boundary is too soft, beside the calculation's noise, to be sure of its frequency or that it's real.", "The remaining notes are on the crystal's structure and ground state.", "Its volume ends 6% smaller than in the measured structure from which it began. The calculation leaves out thermal and zero-point expansion."]}, "run_times": {"this_property": ["Drawing of randomly displaced supercells: 9 s on 4 vCPUs (AMD EPYC).", "r²SCAN+rVV10 single point, 74 runs: from 8 s (260 atoms, 1 k-point) to 67 s (260 atoms, 2×2×2 k-mesh) on 16 vCPUs (Intel Xeon), summing to 23 min.", "r²SCAN DFPT permittivity and Born charges with their ground state (52 atoms, 24 k-points, further k-points of its own for the field's response): 18 s on 16 vCPUs (Intel Xeon).", "phono3py and FourPhonon, phonon Boltzmann transport with three-phonon scattering and randomly sampled four-phonon processes, after a fit of force constants to given forces (52 atoms, 81 three-phonon q-points): 31 min on 16 vCPUs (AMD EPYC).", "Together these used 15 vCPU-hours."]}}